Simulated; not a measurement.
{"formula": "Sr2MnTaO6", "space_group": "I4/mmm", "property": "orbital make-up of the electronic states", "method": {"name": "r²SCAN+U (U = 1.7 eV on Mn), with Löwdin's projections of the states", "program": "our DFT code", "known_error": "In our tests on eleven compounds of Cr to Ni, VASP's U, which acts on other orbitals than our DFT code's, gave the d states 1 to 9 points more of the valence edge, in one made the lowest empty state another band's, and moved the d states' centre up by up to 0.4 eV and the anion's p down by up to 0.6 in the five where those were compared, while another choice of orbitals often changes a share by 10 to 60% of itself."}, "notes": ["Our DFT code projects the states on free atoms' orbitals, made orthogonal by Löwdin's method, and our own script averages over energy, so counts and shares are approximate.", "A shell's centre is the mean energy of the middle 80% of its filled states, over all its element's atoms, and its marks are the means around their 10% and 90% points. Its count includes its share of the bonds, so a formally empty shell has one too.", "What a shell has below the lowest energy that is counted, as in the 2s bands of N, O and F, is left out, so its count can be short.", "Energies are from the valence-band top, and states are counted down to −12 eV. A shell may have gaps between its marks, so its centre is a mean and needn't be a level. Weight in a distant band can pull a mark far out, and the centre too.", "The U lowers the filled states of the shell that it acts on and raises the empty ones, so these figures depend on its size.", "The shares of the highest filled and the lowest empty state are means over any states that are degenerate with them. Those within 0.3 eV can differ, since a flatter band nearby can outweigh that state.", "The rest of the states lies in shells that aren't named, such as most elements' outer s, or in no orbital, as between the atoms. Most metals' empty p shells aren't projected on, so their neighbours' counts and shares take in part of that weight.", "The empty d shell of Sr is projected on for the shares, and not for the counts.", "The d shell of Sr is wide enough to take in part of the neighbours' states, so its weight in the filled states can be too high.", "These states are calculated without spin–orbit coupling, which would split Ta 5d.", "The remaining notes are on the crystal's structure and ground state.", "In our tests on oxides, the gap in r²SCAN with a U missed measured ones by 0.5 eV on average, and was about as often too wide as too narrow.", "r²SCAN+U can choose the wrong magnetic order, or give one to a crystal that really has none."], "caution": "The crystal's structure or ground state is in some doubt; see the notes after the results.", "structure": {"cell": {"a": 5.502, "c": 8.318}, "sites": [["Sr", "4d", 0, 0.5, 0.25], ["Mn", "2a", 0, 0, 0], ["Ta", "2b", 0, 0, 0.5], ["O", "4e", 0, 0, 0.2637], ["O", "8h", 0.2461, 0.2461, 0]], "relaxed_in": "r²SCAN+U (U = 1.7 eV on Mn)", "starting_structure": "a calculated one from the Materials Project"}, "values": {"filled_shells": {"Mn 3d": {"electrons_per_atom": 4.9, "centre_eV": -4.26, "lower_mark_eV": -6.3, "upper_mark_eV": -1.4}, "Ta 5d": {"electrons_per_atom": 2.4, "centre_eV": -5.18, "lower_mark_eV": -6.4, "upper_mark_eV": -3.6}, "O 2p": {"electrons_per_atom": 5.1, "centre_eV": -3.68, "lower_mark_eV": -6.0, "upper_mark_eV": -1.9}}, "shares_within_0.3_eV_of_the_valence_band_top_percent": {"O 2p": 55, "Mn 3d": 39, "Ta 5d": 1, "the rest": 5}, "shares_within_0.3_eV_of_the_conduction_band_bottom_percent": {"Mn 3d": 61, "O 2p": 20, "Ta 5d": 7, "the rest": 11}, "shares_of_the_highest_filled_state_percent": {"O 2p": 58, "Mn 3d": 38, "the rest": 4}, "shares_of_the_lowest_empty_state_percent": {"Mn 3d": 64, "O 2p": 15, "Ta 5d": 8, "Sr 4d": 1, "the rest": 12}}, "ground_state": {"method": "r²SCAN+U", "program": "our DFT code", "energy_above_hull_meV_per_atom": 7, "magnetic_order": "antiferromagnetic"}, "notes_on_the_results": {"notes": ["The remaining notes are on the crystal's structure and ground state.", "The crystal lies 7 meV per atom above another structure of this formula, one from OQMD in space group P2_1/c.", "The electrons with a U may settle in several states, and this is the lowest that a search found in this cell."]}, "run_times": {"this_property": ["Our DFT code, r²SCAN+U single point with density of states, 2 runs (20 atoms, 100 k-points, 700-point k-mesh for the density of states, spin-polarised): 55 to 64 s each on 16 vCPUs (AMD EPYC).", "Of these, the runs added for the analysis of the shells (methods run: r²SCAN+U) used 17 vCPU-minutes.", "Of these, the runs added for the analysis of the band edges (methods run: r²SCAN+U) used 15 vCPU-minutes.", "A calculation may also rest on runs that weren't added for it."]}}